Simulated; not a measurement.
{"formula": "La2Rh4PtGe3", "space_group": "P-4m2", "property": "Bader charges", "method": {"name": "r²SCAN, with Bader's analysis of the density", "program": "our DFT code", "known_error": "In our tests on over 100 crystals, our DFT code's and VASP's mean charges of an element differed by 0.01 e in the median, and by about 0.3 e at most, in perchlorates, where our DFT code's match a calculation with all the electrons."}, "notes": ["Sites are numbered by element in the order of the structure's list, and are given only where an element's atoms differ by 0.05 e or more.", "A Bader charge is not an oxidation state: in a salt it's usually smaller, and in an alloy it also counts how the atoms share the space.", "Our own script averages the atoms' charges, and gives any maximum of the density on a bond between two like atoms of a non-metal or metalloid to those atoms.", "Electrons between the atoms, as in an electride, count as an atom's unless the density has a maximum there.", "The values leave out spin–orbit coupling."], "structure": {"cell": {"a": 4.233, "c": 10.458}, "sites": [["La", "2g", 0, 0.5, 0.2579], ["Rh", "1a", 0, 0, 0], ["Rh", "1b", 0.5, 0.5, 0], ["Rh", "2g", 0, 0.5, 0.6463], ["Pt", "1c", 0.5, 0.5, 0.5], ["Ge", "1d", 0, 0, 0.5], ["Ge", "2g", 0, 0.5, 0.8779]], "relaxed_in": "r²SCAN", "starting_structure": "a calculated one from the Alexandria database"}, "values": {"mean_charges_e": {"La": 1.63, "Rh": -0.68, "Pt": -0.74, "Ge": 0.06}, "charges_of_unlike_sites_e": {"Rh1": -0.64, "Rh2": -0.62, "Rh3": -0.72}, "mean_basin_volumes_Å3": {"La": 20.5, "Rh": 19.3, "Pt": 20.7, "Ge": 16.1}}, "ground_state": {"method": "r²SCAN", "program": "our DFT code", "energy_above_hull_meV_per_atom": 102, "magnetic_order": "none"}, "run_times": {"this_property": ["Our DFT code, r²SCAN single point with Bader charges (10 atoms, 486 k-points): 73 s on 4 vCPUs (Intel Xeon)."]}}